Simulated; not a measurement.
{"property": "XPS core-level shifts at a defect", "host": "monoclinic HfO₂", "formula": "HfO2", "space_group": "P2_1/c", "defect": "Mg on a site of Hf next to Ti on a site of Hf", "symbol": "Mg_Hf–Ti_Hf(0)", "charge": 0, "series": ["Core-level shifts of Mg in monoclinic HfO₂", "Core-level shifts of Ti in monoclinic HfO₂", "Core-level shifts of the host's atoms around a guest on a site of Hf next to Ti on a site of Hf in monoclinic HfO₂"], "method": "Every value is calculated by DFT, and not measured, in the plane-wave PAW program VASP 6.6.1. The cell has 144 sites, on a lattice from r²SCAN in our DFT code, with one mean-value k-point, a cutoff of 410 eV and the PAW files Hf_sv_GW, Mg_GW, O and Ti_sv. The start is the lowest state of this charge in an earlier search of many sites, shapes and spins, in r²SCAN and HSE06. Its relaxation is in the meta-GGA r²SCAN, as a closed shell. That state's bonds, charges and core levels are used to choose at most three atoms, within 5.5 Å of the defect. On that structure, r²SCAN, the screened hybrid HSE06 and the GGA PBEsol give each one's binding energy as the difference of two total energies (ΔSCF), without and with a whole core hole. Its electron leaves the cell, the valence electrons relax, and the atoms and the other core electrons are held. The hole has no spin, and there is no spin–orbit coupling. Such an energy holds a constant of the PAW file, so only its shift is given, from a reference in the same supercell. Our own code aligns each cell with the perfect one by its far atoms' core levels, and takes out the potential of a charged defect's images, as Kumagai and Oba's point charges (Phys. Rev. B 89, 195205) in the crystal's calculated static permittivity. Bader charges are from critic2, with the smooth valence density summed in the whole density's basins, so they can differ from all-electron ones. The warm-ups start from neutral atoms' density, which in a charged cell draws a harmless warning from VASP's mixer (BRMIX).", "definitions": "A positive shift is to a higher binding energy. It's that between two peaks of one sample, with one Fermi level, in the limit of few defects. A defect that moves the Fermi level also moves all the peaks together, which isn't counted. A charged defect's own potential is counted, with no screening by free carriers or by a nearby defect of the other sign. The initial-state part is from the Kohn–Sham core level in the ground state, and the screening part is the rest, which is negative where the electrons screen the hole better than at the reference. The final state is the one that an SCF with a closed shell reached, and there are no satellites, widths or intensities. Few atoms lie beside a dilute defect, so a shift doesn't show that its peak could be seen. A small v is a vacancy.", "lab_check": "This method missed its lab check, whose mark was a mean miss of 25%. On 36 shifts of a host's atom with one or two known bonds changed, r²SCAN's mean miss was 0.63 eV, or 56% of the measured shifts' mean size (59% in HSE06 and 52% in PBEsol). Of the 34 that were measured at 0.3 eV or more, it gave 33 the right sign and 1 almost no shift, but it gave the smaller shift of Si–H in silicon the wrong sign. All are lines of O, C, Si, Ge or As, so no metal's line was checked, and none was measured at a lone defect in a bulk crystal. They are of the same bond at a surface, at an interface or in a film, where its strain, screening and charge differ. Our shift was too large in 13 of the 14 where our defect was charged (mostly O–H), and too small in 15 of the 22 where it was neutral. On 6 shifts between two forms of a guest, mostly in heavily doped or implanted samples, r²SCAN's mean miss was 2.55 eV (89%), with every sign right. Most of that miss is from two shifts in SiO₂ between forms of opposite charge, which it made about 2.5 times too large.", "known_error": "In our tests in r²SCAN, a cell about twice as large moved 35 shifts at 16 charged defects by a mean 0.02 eV (1.5% of their mean size) and at most 0.08, and 12 shifts at 6 neutral ones by a mean 0.04 eV (6%) and at most 0.15, at a deep defect in silicon. A cutoff of 600 eV with harder PAW files for the light elements moved 20 shifts by a mean 0.01 eV (0.7%). Like atoms' core levels in the perfect cells differ by up to 0.04 eV, and mostly by under 0.01, so a shift of under 0.1 eV means little. Searching 61 defects again, with three times the random moves, found a lower state at 7 of their 183 stable charges (4%).", "notes": ["In our test on one pair of gas molecules, the frozen core of this PAW file for Mg made the Mg 2p shift 13% larger than all-electron ΔSCF's in PySCF."], "lines": [{"line": "Mg 2p", "atom": "Mg1", "which": "the defect's own Mg", "neighbours_in_r²SCAN": "7 O at 2.03 to 2.40 Å", "Bader_charge_in_r²SCAN_e": 1.71, "against": "the line of Mg_Hf(-2) in the same crystal", "shift_eV": {"r²SCAN": 0.57, "HSE06": 0.6, "PBEsol": 0.54}, "agreement_between_methods": "The three methods agree on the sign. They span 0.06 eV, or 11% of their mean size.", "parts_in_r²SCAN_eV": {"initial_state": 0.57, "screening": 0.0}, "alignment_and_images_included_in_r²SCAN_eV": 0.34, "reference_sites_in_r²SCAN": [{"neighbours": "7 O at 2.01 to 2.49 Å", "Bader_charge_e": 1.71}]}, {"line": "Ti 2p", "atom": "Ti2", "which": "the defect's own Ti", "neighbours_in_r²SCAN": "6 O at 1.92 to 2.30 Å", "Bader_charge_in_r²SCAN_e": 2.29, "against": "the line of Ti_Hf(0) in the same crystal", "shift_eV": {"r²SCAN": -0.2, "HSE06": -0.17, "PBEsol": -0.14}, "agreement_between_methods": "The three methods agree on the sign. They span 0.06 eV, or 35% of their mean size.", "parts_in_r²SCAN_eV": {"initial_state": -0.26, "screening": 0.06}, "alignment_and_images_included_in_r²SCAN_eV": -0.09, "reference_sites_in_r²SCAN": [{"neighbours": "7 O at 1.89 to 2.31 Å", "Bader_charge_e": 2.32}]}, {"line": "O 1s", "atom": "O9", "which": "the O whose bonds the defect changes most, or one of several such, which is on or near a site of its own, 2.0 Å from the nearest part of the defect", "neighbours_in_r²SCAN": "1 O at 1.49 Å, 1 Mg at 2.05 Å and 1 Hf at 2.19 Å", "Bader_charge_in_r²SCAN_e": -0.73, "against": "the line of O on the same kind of site in the perfect crystal", "note": "With the hole the lowest empty level lies only 0.20 eV in PBEsol above the highest filled one, at this k-point. So some charge may have fallen towards that hole, or another final state may lie close by, and this shift is less sure.", "shift_eV": {"r²SCAN": 2.1, "HSE06": 2.25, "PBEsol": 1.94}, "shift_from_the_mean_line_of_all_its_sites_eV": {"r²SCAN": 1.86, "HSE06": 1.99, "PBEsol": 1.7}, "agreement_between_methods": "The three methods agree on the sign. They span 0.31 eV, or 15% of their mean size.", "parts_in_r²SCAN_eV": {"initial_state": 1.96, "screening": 0.14}, "alignment_and_images_included_in_r²SCAN_eV": -0.13, "reference_sites_in_r²SCAN": [{"share": 0.5, "neighbours": "4 Hf at 2.14 to 2.25 Å", "Bader_charge_e": -1.35, "shift_from_the_mean_eV": 0.24}, {"is_this_atom's": true, "share": 0.5, "neighbours": "3 Hf at 2.04 to 2.14 Å", "Bader_charge_e": -1.29, "shift_from_the_mean_eV": -0.24}]}], "structure_in_r²SCAN": {"shape": "One Mg lies on a 7-fold site of Hf, with 7 O at 2.03 to 2.40 Å. One Ti lies on a 7-fold site of Hf, with 6 O at 1.92 to 2.30 Å. Those two atoms are 3.70 Å apart. Of the host's other atoms, these have drawn together: O–O from 2.79 to 1.49 Å.", "largest_force_eV_per_Å": 0.04, "triplet_above_the_closed_shell_at_this_structure_and_k_point_eV": 3.18, "nearest_and_most_shifted_atoms": {"columns": "atom, x, y and z (Å from the defect's middle), Bader charge (e), and initial-state shift (eV; Hf 4f, Mg 2p, O 1s and Ti 2p) from its own site in the perfect crystal, or for one of the defect's own atoms from its reference", "rows": ["Mg1 -0.200 -1.201 1.392 +1.71 +0.57", "Ti2 0.200 1.201 -1.392 +2.29 -0.26", "O3 1.795 2.099 -0.805 -1.25 +0.38", "O4 1.373 -0.247 -1.886 -1.25 +0.31", "O5 -1.081 0.199 -0.353 -1.30 +0.05", "O6 -0.373 2.596 -2.620 -1.29 +0.34", "O7 -0.859 -2.453 -0.059 -1.38 -0.43", "O8 1.582 -2.116 1.725 -1.32 -0.50", "O9 0.905 0.509 1.604 -0.73 +1.96", "O10 -1.277 -2.557 2.606 -1.37 -0.33", "O11 -0.869 0.145 -2.915 -1.32 +0.06", "O12 -1.720 0.145 2.410 -1.38 -0.42", "O13 0.861 0.004 3.008 -0.77 +2.34", "O14 -0.791 2.767 -0.038 -1.33 -0.16", "Hf15 -2.370 -3.542 0.951 +2.65 -0.14", "Hf16 0.690 -0.965 -3.848 +2.65 -0.01", "Hf17 3.116 3.717 -1.624 +2.66 +0.37"]}, "references": {"Mg_Hf(-2)": "One Mg lies on a 7-fold site of Hf, with 7 O at 2.01 to 2.49 Å.", "Ti_Hf(0)": "One Ti lies on a 7-fold site of Hf, with 7 O at 1.89 to 2.31 Å."}, "primitive_cell_Å": ["5.1136 0.0000 -0.0068", "0.0000 5.1816 0.0000", "-0.8647 0.0000 5.2237"], "supercell_matrix": [[-1, 2, -1], [1, 2, 1], [2, -1, -1]], "nearest_image_Å": 12.4}, "run_times": ["r²SCAN relaxation in VASP, with core levels and a triplet's single point, 3 runs (144 atoms): 708 to 1,354 s each on 16 vCPUs (AMD EPYC, Intel Xeon).", "r²SCAN relaxation of the perfect cell in VASP, with core levels and Bader charges (144 atoms): 341 s on 16 vCPUs (AMD EPYC).", "r²SCAN single point in VASP, and its Bader charges in critic2, 4 runs (144 atoms): 274 to 400 s each on 16 vCPUs (AMD EPYC, Intel Xeon).", "r²SCAN single points without a core hole and with each, in VASP, from a semilocal warm-up, 4 runs (144 atoms): 468 to 2,852 s each on 16 vCPUs (AMD EPYC, Intel Xeon).", "HSE06 single point without a core hole, in VASP, from a semilocal warm-up, 4 runs (144 atoms): 1,096 to 2,160 s each on 16 vCPUs (AMD EPYC, Intel Xeon).", "HSE06 single point with a core hole, in VASP, from a semilocal warm-up, 7 runs (144 atoms): 1,254 to 13,012 s each on 16 vCPUs (AMD EPYC, Intel Xeon).", "PBEsol single points without a core hole and with each, in VASP, from a semilocal warm-up, 4 runs (144 atoms): 219 to 947 s each on 16 vCPUs (AMD EPYC).", "PBEsol single point without a core hole, in VASP, from a semilocal warm-up (144 atoms): 222 s on 16 vCPUs (AMD EPYC)."]}